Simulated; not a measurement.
{"formula": "AuZn4", "space_group": "I4/m", "property": "plasma frequency and Fermi velocity", "method": {"name": "r²SCAN", "program": "The DFT code and BoltzTraP2 26.3.1", "known_error": "In our tests on 28 metals, its plasma frequencies missed the measured ones by 13% in the median and were mostly too high, most of all in the magnets Fe and FeSn, at 1.7 and 2.6 times the measured."}, "notes": ["BoltzTraP2 interpolated the bands from 1155 irreducible k-points. The sums over the Fermi surface are at 300 K, without spin–orbit coupling. The plasma frequency is Drude's, unscreened. All electrons are taken to have one mean free path λ, which isn't calculated. Correlations that make electrons heavier are left out."], "structure": {"cell": {"a": 6.182, "c": 3.83}, "sites": [["Au", "2a", 0, 0, 0], ["Zn", "8h", 0.1941, 0.4019, 0]], "relaxed_in": "r²SCAN", "starting_structure": "a calculated one from the Alexandria database"}, "values": {"plasma_frequency_eV": 8.11, "rms_fermi_velocity_1e5_m_per_s": 12.5, "resistivity_times_mean_free_path_1e-16_ohm_m2": 10.1, "lowest_plasma_frequency_eV": 8.01, "highest_plasma_frequency_eV": 8.29, "resistivity_times_mean_free_path_along_best_axis_1e-16_ohm_m2": 9.69, "resistivity_times_mean_free_path_along_worst_axis_1e-16_ohm_m2": 10.3}, "ground_state": {"method": "r²SCAN", "program": "dft", "energy_above_hull_meV_per_atom": 41, "magnetic_order": "none"}, "notes_on_the_results": {"notes": ["The plasma frequency is 8.01 eV in the ab plane and 8.29 along c, with a root mean square of 8.11. On their own k-mesh, these sums have 0.23 states per eV and atom at the Fermi level.", "The resistivity times λ is 10.3 × 10⁻¹⁶ Ω m² in the ab plane and 9.69 along c, with a harmonic mean of 10.1."]}, "run_times": {"this_property": ["r²SCAN single point with band energies, 4 runs (5 atoms, 640 k-points): from 8 s (bands at 168 k-points) to 19 s (bands at 320 k-points) on 4 vCPUs (AMD EPYC), summing to 57 s.", "r²SCAN single point with band energies (5 atoms, 640 k-points, bands at 1,155 k-points): 11 s on 16 vCPUs (AMD EPYC).", "BoltzTraP2, band interpolation and Boltzmann transport, 3 runs (5 atoms): from 6 s (3 bands, 168 irreducible k-points) to 15 s (4 bands, 1,155 irreducible k-points) on 4 vCPUs (AMD EPYC), summing to 30 s.", "Together these used 8.7 vCPU-minutes."]}}